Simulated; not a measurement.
{"formula": "ZnTiTeO6", "space_group": "P-31c", "property": "infrared spectrum", "method": {"name": "r²SCAN, from the harmonic vibrations at Γ and the Born charges", "program": "dft", "known_error": "In our tests of r²SCAN on 200 measured infrared and Raman lines of 41 crystals, half of the frequencies were within 1.6% and nine in ten within 7%, soft ones worst, but no intensity was compared with a measurement."}, "notes": ["By symmetry, the optical modes are 3A1g + 8Eg, seen in Raman spectra alone; 5A2u + 9Eu, seen in infrared spectra alone; and 4A1u + 5A2g, seen in neither.", "Only a few kinds of bond are examined in naming a mode's motion, so it may also stretch others.", "The lines are at their harmonic, transverse frequencies. Stability away from Γ wasn't calculated. Intensities are areas, averaged over directions and for a mole of the formula as it's written. A relative one has the largest as 100, and is null where symmetry forbids the line. Brackets give the direction of the field that is absorbed. Only the main shares of the kinetic energy are given.", "The values leave out spin–orbit coupling.", "The remaining notes are on the crystal's structure and ground state.", "The gap in r²SCAN is typically 20 to 30% too narrow, by our tests."], "structure": {"cell": {"a": 5.08, "c": 8.959}, "sites": [["Zn", "2b", 0, 0, 0], ["Ti", "2c", "1/3", "2/3", 0.25], ["Te", "2d", "2/3", "1/3", 0.25], ["O", "12i", 0.0056, 0.3578, 0.6334]], "relaxed_in": "r²SCAN", "starting_structure": "a calculated one from the Alexandria database"}, "values": {"infrared_active_lines": 14, "strongest_line_cm-1": 318, "its_intensity_km_per_mol": 3116, "total_intensity_km_per_mol": 8893, "highest_polar_longitudinal_frequency_cm-1": 742, "lines": [{"frequency_cm-1": 71, "symmetry": "Eg", "relative_intensity": null, "raman_active": true, "kinetic_energy": "Te 49%, O 34%, Ti 18%"}, {"frequency_cm-1": 89, "symmetry": "A2u (∥ c)", "relative_intensity": 7, "raman_active": false, "kinetic_energy": "Te 35%, Zn 34%, Ti 27%"}, {"frequency_cm-1": 97, "symmetry": "A2g", "relative_intensity": null, "raman_active": false, "kinetic_energy": "Te 61%, Ti 35%"}, {"frequency_cm-1": 119, "symmetry": "Eu (⊥ c)", "relative_intensity": 2, "raman_active": false, "kinetic_energy": "Zn 97%"}, {"frequency_cm-1": 138, "symmetry": "Eu (⊥ c)", "relative_intensity": 9, "raman_active": false, "kinetic_energy": "Zn 81%"}, {"frequency_cm-1": 150, "symmetry": "A2u (∥ c)", "relative_intensity": 4, "raman_active": false, "kinetic_energy": "Zn 45%, Ti 37%"}, {"frequency_cm-1": 160, "symmetry": "A2g", "relative_intensity": null, "raman_active": false, "kinetic_energy": "Ti 45%, O 31%, Te 24%"}, {"frequency_cm-1": 183, "symmetry": "A1u", "relative_intensity": null, "raman_active": false, "kinetic_energy": "Zn 98%"}, {"frequency_cm-1": 231, "symmetry": "Eu (⊥ c)", "relative_intensity": 0, "raman_active": false, "kinetic_energy": "O 97%"}, {"frequency_cm-1": 275, "symmetry": "A2u (∥ c)", "relative_intensity": 0, "raman_active": false, "kinetic_energy": "O 92%"}, {"frequency_cm-1": 283, "symmetry": "Eg", "relative_intensity": null, "raman_active": true, "kinetic_energy": "O 92%"}, {"frequency_cm-1": 317, "symmetry": "A2g", "relative_intensity": null, "raman_active": false, "kinetic_energy": "O 96%"}, {"frequency_cm-1": 318, "symmetry": "Eu (⊥ c)", "relative_intensity": 100, "raman_active": false, "kinetic_energy": "O 72%, Ti 20%"}, {"frequency_cm-1": 336, "symmetry": "Eg", "relative_intensity": null, "raman_active": true, "kinetic_energy": "O 67%, Ti 29%"}, {"frequency_cm-1": 364, "symmetry": "Eu (⊥ c)", "relative_intensity": 2, "raman_active": false, "kinetic_energy": "Ti 53%, Te 29%, O 16%"}, {"frequency_cm-1": 369, "symmetry": "Eg", "relative_intensity": null, "raman_active": true, "kinetic_energy": "Ti 40%, Te 30%, O 29%"}, {"frequency_cm-1": 370, "symmetry": "A1u", "relative_intensity": null, "raman_active": false, "kinetic_energy": "O 99%"}, {"frequency_cm-1": 401, "symmetry": "A1g", "relative_intensity": null, "raman_active": true, "kinetic_energy": "O 100%"}, {"frequency_cm-1": 450, "symmetry": "Eu (⊥ c)", "relative_intensity": 79, "raman_active": false, "kinetic_energy": "O 92%", "motion": "stretches Ti–O"}, {"frequency_cm-1": 459, "symmetry": "Eg", "relative_intensity": null, "raman_active": true, "kinetic_energy": "O 95%", "motion": "stretches Ti–O"}, {"frequency_cm-1": 492, "symmetry": "Eg", "relative_intensity": null, "raman_active": true, "kinetic_energy": "O 98%", "motion": "stretches Ti–O"}, {"frequency_cm-1": 503, "symmetry": "Eu (⊥ c)", "relative_intensity": 32, "raman_active": false, "kinetic_energy": "O 97%", "motion": "stretches Ti–O"}, {"frequency_cm-1": 513, "symmetry": "A2u (∥ c)", "relative_intensity": 21, "raman_active": false, "kinetic_energy": "O 79%", "motion": "stretches Ti–O"}, {"frequency_cm-1": 530, "symmetry": "A2g", "relative_intensity": null, "raman_active": false, "kinetic_energy": "O 94%", "motion": "stretches Ti–O and Te–O"}, {"frequency_cm-1": 568, "symmetry": "Eg", "relative_intensity": null, "raman_active": true, "kinetic_energy": "O 95%", "motion": "stretches Te–O"}, {"frequency_cm-1": 586, "symmetry": "Eu (⊥ c)", "relative_intensity": 5, "raman_active": false, "kinetic_energy": "O 97%", "motion": "stretches Te–O"}, {"frequency_cm-1": 602, "symmetry": "A2u (∥ c)", "relative_intensity": 19, "raman_active": false, "kinetic_energy": "O 82%", "motion": "stretches Te–O"}, {"frequency_cm-1": 646, "symmetry": "Eg", "relative_intensity": null, "raman_active": true, "kinetic_energy": "O 91%", "motion": "stretches Te–O"}, {"frequency_cm-1": 648, "symmetry": "A1u", "relative_intensity": null, "raman_active": false, "kinetic_energy": "O 99%", "motion": "stretches Ti–O"}, {"frequency_cm-1": 654, "symmetry": "A1g", "relative_intensity": null, "raman_active": true, "kinetic_energy": "O 100%", "motion": "stretches Ti–O"}, {"frequency_cm-1": 669, "symmetry": "Eu (⊥ c)", "relative_intensity": 5, "raman_active": false, "kinetic_energy": "O 92%", "motion": "stretches Te–O"}, {"frequency_cm-1": 679, "symmetry": "A1g", "relative_intensity": null, "raman_active": true, "kinetic_energy": "O 100%", "motion": "stretches Te–O"}, {"frequency_cm-1": 680, "symmetry": "A1u", "relative_intensity": null, "raman_active": false, "kinetic_energy": "O 100%", "motion": "stretches Te–O"}, {"frequency_cm-1": 722, "symmetry": "A2g", "relative_intensity": null, "raman_active": false, "kinetic_energy": "O 75%", "motion": "stretches Te–O and Ti–O"}]}, "ground_state": {"method": "r²SCAN", "program": "dft", "energy_above_hull_meV_per_atom": 44, "magnetic_order": "none"}, "notes_on_the_results": {"notes": ["The Born charges, as means over directions and each element's atoms, are 2.82 for Zn, 5.26 for Ti, 5.07 for Te and −2.19 for O. A line's dipole needn't follow from the mean Born charges, since their principal values run from 3.41 to 6.18 for Ti, from 3.19 to 6.01 for Te and from −3.28 to −1.13 for O."]}, "run_times": {"this_property": ["r²SCAN DFPT Γ-point phonons, permittivity and Born charges with their ground state (18 atoms, 48 k-points, further k-points of its own for the field's response): 31 s on 16 vCPUs (Intel Xeon)."]}}